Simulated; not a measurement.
{"formula": "Mn2TeSe3", "space_group": "P-3m1", "property": "plasma frequency and Fermi velocity", "method": {"name": "r²SCAN+rVV10", "program": "The DFT code and BoltzTraP2 26.3.1", "known_error": "In our tests on 28 metals, its plasma frequencies missed the measured ones by 13% in the median and were mostly too high, most of all in the magnets Fe and FeSn, at 1.7 and 2.6 times the measured."}, "notes": ["BoltzTraP2 interpolated the bands from 680 irreducible k-points. The sums over the Fermi surface are at 300 K, without spin–orbit coupling. The plasma frequency is Drude's, unscreened. All electrons are taken to have one mean free path λ, which isn't calculated. Correlations that make electrons heavier are left out.", "These are the figures of the magnetic order that is given, and can change much with that order.", "The remaining notes are on the crystal's structure and ground state.", "Without a U, r²SCAN+rVV10 can turn an insulating sulfide or selenide with moments into a metal, as r²SCAN did GaV₄S₈ in our tests, though most such metals had no gap in HSE06 either.", "r²SCAN+rVV10 can give a metal moments that are too large, or that the real one lacks, and can choose the wrong order.", "r²SCAN's large moments on Mn made several metals' volumes over 5% too large in our tests."], "caution": "The crystal's structure or ground state is in some doubt; see the notes after the results.", "structure": {"cell": {"a": 7.3, "c": 5.769}, "sites": [["Mn", "1a", 0, 0, 0], ["Mn", "3e", 0.5, 0, 0], ["Te", "2d", "1/3", "2/3", 0.2927], ["Se", "6i", 0.1688, 0.8312, 0.7673]], "relaxed_in": "r²SCAN+rVV10", "starting_structure": "a calculated one from the Alexandria database"}, "values": {"plasma_frequency_eV": 2.79, "rms_fermi_velocity_1e5_m_per_s": 4.31, "resistivity_times_mean_free_path_1e-16_ohm_m2": 29.8, "lowest_plasma_frequency_eV": 2.45, "highest_plasma_frequency_eV": 2.94, "resistivity_times_mean_free_path_along_best_axis_1e-16_ohm_m2": 26.3, "resistivity_times_mean_free_path_along_worst_axis_1e-16_ohm_m2": 40.6, "spin_polarisation_of_current_percent": 65}, "ground_state": {"method": "r²SCAN+rVV10", "program": "dft", "energy_above_hull_meV_per_atom": 44, "magnetic_order": "ferromagnetic"}, "notes_on_the_results": {"notes": ["The plasma frequency is 2.94 eV in the ab plane and 2.45 along c, with a root mean square of 2.79.", "The resistivity times λ is 26.3 × 10⁻¹⁶ Ω m² in the ab plane and 40.6 along c, with a harmonic mean of 29.8.", "The mean plasma frequency is 2.53 eV for the majority spin and 1.17 eV for the minority spin, which add in squares. In these sums the two spins have 0.31 and 0.05 states per eV and atom, with root-mean-square velocities of 4.19 and 5.01 × 10⁵ m/s. With one relaxation time, the current's spin polarisation is 65%, in favour of the majority spin.", "The remaining notes are on the crystal's structure and ground state.", "The crystal's relaxation moved far from the starting structure."]}, "run_times": {"this_property": ["r²SCAN+rVV10 single point with band energies, 8 runs (12 atoms, 432 k-points, spin-polarised): from 19 s (bands at 51 k-points) to 58 s (bands at 320 k-points) on 16 vCPUs (AMD EPYC), summing to 5.8 min.", "BoltzTraP2, band interpolation and Boltzmann transport, 4 runs (12 atoms, 9 bands): from 4 s (51 irreducible k-points) to 6 s (680 irreducible k-points) on 4 vCPUs (AMD EPYC), summing to 21 s.", "Together these used 95 vCPU-minutes."]}}